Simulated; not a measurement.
{"formula": "Ti2TaAg", "space_group": "P4/mmm", "property": "Bader charges", "method": {"name": "r²SCAN, with Bader's analysis of the density", "program": "our DFT code", "known_error": "In our tests on over 100 crystals, our DFT code's and VASP's mean charges of an element differed by 0.01 e in the median, and by about 0.3 e at most, in perchlorates, where our DFT code's match a calculation with all the electrons."}, "notes": ["A Bader charge is not an oxidation state: in a salt it's usually smaller, and in an alloy it also counts how the atoms share the space.", "Our own script averages the atoms' charges, and gives any maximum of the density on a bond between two like atoms of a non-metal or metalloid to those atoms.", "Electrons between the atoms, as in an electride, count as an atom's unless the density has a maximum there.", "The values leave out spin–orbit coupling."], "caution": "The crystal's structure or ground state is in some doubt; see the notes after the results.", "structure": {"cell": {"a": 2.921, "c": 8.188}, "sites": [["Ti", "2g", 0, 0, 0.2482], ["Ta", "1c", 0.5, 0.5, 0], ["Ag", "1d", 0.5, 0.5, 0.5]], "relaxed_in": "r²SCAN", "starting_structure": "a calculated one from the Alexandria database"}, "values": {"mean_charges_e": {"Ti": 1.0, "Ta": -0.98, "Ag": -1.03}, "mean_basin_volumes_Å3": {"Ti": 12.3, "Ta": 23.2, "Ag": 22.0}}, "ground_state": {"method": "r²SCAN", "program": "our DFT code", "energy_above_hull_meV_per_atom": 66, "magnetic_order": "none"}, "notes_on_the_results": {"notes": ["The remaining notes are on the crystal's structure and ground state.", "The crystal's relaxation moved far from the starting structure.", "The crystal's relaxation began in space group Cmmm with 4 atoms in the primitive cell, and ended within 0.03 Å of the higher symmetry of space group P4/mmm."]}, "run_times": {"this_property": ["Our DFT code, r²SCAN single point with Bader charges (4 atoms, 3,072 k-points): 30 s on 4 vCPUs (Intel Xeon)."]}}